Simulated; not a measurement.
{"formula": "BaSr2V2O8", "space_group": "R-3m", "property": "band gap", "method": {"name": "HSE06, without phonons or spin–orbit coupling, but for the values that name the coupling", "program": "dft"}, "notes": ["Coordinates of k are in the reciprocal axes of the conventional cell."], "structure": {"cell": {"a": 5.651, "c": 20.487}, "sites": [["Ba", "3a", 0, 0, 0], ["Sr", "6c", 0, 0, 0.2036], ["V", "6c", 0, 0, 0.4091], ["O", "6c", 0, 0, 0.3258], ["O", "18h", 0.164, 0.836, 0.562]], "relaxed_in": "r²SCAN", "starting_structure": "a calculated one, made by putting other elements into a structure from the Materials Project or the Crystallography Open Database and relaxing it with the learned potential PET-OMat"}, "values": {"band_gap_eV": 5.32, "gap_type": "indirect", "valence_top_at": "zone-boundary point k = (0, 0, 1.5)", "conduction_bottom_at": "zone-boundary point k = (0.5, 0, 0.5)", "least_direct_gap_eV": 5.47, "least_direct_gap_at": "zone-boundary point k = (0.5, 0, 0.5)", "band_gap_with_spin_orbit_eV": 5.31}, "ground_state": {"method": "r²SCAN", "program": "dft", "energy_above_hull_meV_per_atom": 0, "band_gap_eV": 4.12, "magnetic_order": "none"}, "notes_on_the_results": {"notes": ["The gap with spin–orbit coupling is HSE06's, less the 0.01 eV that the coupling takes from the gap in r²SCAN on this structure."], "on_the_method": {"known_error": "In our tests on 35 oxides of early transition metals to which it gave over 4 eV, HSE06's gap was always wider than the measured one, mostly an edge of absorption, by 1.0 eV on average."}}, "run_times": {"this_property": ["HSE06 single point with band energies (13 atoms, 36 k-points, bands at 3 k-points): 16 s on 16 vCPUs (AMD EPYC).", "r²SCAN+SOC single point with band energies (13 atoms, 4×4×4 k-mesh, with a search for the band edges over many further k-points): 10 s on 16 vCPUs (AMD EPYC).", "Together these used 6.9 vCPU-minutes.", "Of these, the runs added for a study of the band edges with spin–orbit coupling (methods run: r²SCAN+SOC) used 2.7 vCPU-minutes.", "A calculation may also rest on runs that weren't added for it."]}}